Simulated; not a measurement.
{"film": "Ni2Si", "face": "δ-Ni₂Si(100)", "precursor": "Ni(iPr-amd)2", "co_reactants": ["SiH3CH3"], "abbreviations": {"HiPr-amd": "N,N'-diisopropylacetamidine, C8H18N2", "iPr-amd": "N,N'-diisopropylacetamidinate, C8H17N2"}, "about": "A calculated cycle of thermal atomic layer deposition (ALD), in growth on one face of the film itself, so it says nothing of nucleation on another material. Its values are calculated, and use a measurement only where they say so. The precursor and the process may never have been tried, and volatility wasn't calculated. * marks an adsorbed species, (g) a gas and (s) a solid. Formulas show which atoms are joined, and no multiple bonds.", "caveat": "In rev-vdW-DF2's tests of this slab with Cl, CO and an adatom, a finer k-mesh than the energies' moved an energy of adsorption by up to 0.007 eV (0.5%), a wider cell (where the site was the same) by 0.009 eV (0.7%), and more held layers by 0.07 eV (5.0%), where the percentages are of those energies' mean size. The film is taken to be this form of the crystal, though it may grow in another, or be amorphous.", "series": ["Thermal ALD on δ-Ni₂Si(100) with SiH3CH3, in which the metal's precursor changes", "Thermal ALD on δ-Ni₂Si(100) from Ni(iPr-amd)2, in which the co-reactant changes", "Thermal ALD from Ni(iPr-amd)2 and SiH3CH3, in which the film or its face changes"], "conditions": "Ni(iPr-amd)2 at 10 Pa for 2 s, then SiH3CH3 at 100 Pa for 10 s, each followed by 5 s in vacuum.", "method": {"slab": "The slab was cut from the crystal at rev-vdW-DF2's lattice (a = 5.016, b = 3.715, c = 7.040 Å), and is 6.9 Å thick, with its lowest 44% of atoms held and Ni outermost. In rev-vdW-DF2 it had the lowest surface energy, by only 1 to 3%, of 57 endings of 9 low-index faces that aren't polar, each in its smallest cell, at chemical potentials midway between those of the film's equilibria with its two neighbouring solids.", "dft": "Plane-wave PAW DFT in our DFT code. Each adsorbed fragment and each step was calculated alone on a slab about 11 to 14 Å wide. Learned potentials proposed poses and paths, and rev-vdW-DF2 gave the structures and the adsorbates' harmonic vibrations. r²SCAN+rVV10, optB88-vdW and RPBE are single points on those. optB88-vdW is close kin to rev-vdW-DF2, so their agreement shows little. RPBE has no dispersion, and can leave a molecule unbound on those structures, which acts as a false barrier to its landing, so its kinetics means little for bulky precursors.", "network": "The steps were listed by rule: the loss of each ligand, the scissions of small fragments, chosen transfers of H and of ligands, and the ways to volatile products. A step outside that list may be faster. A metal complex or silane that any of our cycles doses is taken only in the pose in which it lands, even where a step makes it on the face. Some have a form that is lower by 0.2 to about 2 eV, so such a step can be far too slow. A larger ligand breaks down only by the one or two routes that a rough search with the learned potential PET-MAD found easiest, and takes H in one order. That choice matters: for one Ru precursor, adding other cycles' carbon fragments cut the growth 7 to 600 times, and the precursor's own deposition thousands of times.", "rates": "Harmonic transition-state theory, on the adsorbates' own modes less a saddle's lowest, with those under 50 cm⁻¹ raised to that, and ideal gases with their full entropy. There's no tunnelling, and equivalent paths count once. Diffusion and a molecule's landing in its adsorbed state are assumed to have no barrier. An atom joins or leaves a solid, with no barrier, as a bare adatom. On a flat face a lone one usually lies well above the solid, so the last ligand may leave more easily at a real step or island. A metal atom can also do so with one of the face's O, as at a kink, and in a further run with one halogen. Either can give etching, which may or may not be real. Where DFT's layers of a compound film's own elements, or of Al or Zn, gather into islands, atoms also pass straight between those and the solids, which can speed etching as well as growth, though a step's values are a lone adatom's. Other atoms first have to leave theirs.", "simulation": "Our own mean-field rate equations, with 15 sites a nm² and nothing fitted to measurements, ran from the clean face for up to 100 cycles. Residues can go on building up for thousands, so even a growth that isn't marked as still changing may later fall, or stop. By-products never return, one with a metal, Si or B but no C or H leaves no faster than its vapour pressure in that functional allows (where it isn't also a reactant, and the calculated solids and 100 Pa of O2 can make it up; RPBE's is often many powers of ten above the others', and can give false etching), and the face keeps its structure. In a cycle, residues stay on top and block the face, and a solid that their chemical potentials favour is only noted. The precursor was also run by itself, on the steps that all its cycles on this face share, and once more with its metal's carbides, nitrides, oxides and phosphides free to grow and one atomic layer of the film within reach. Any carbon of its own can also become graphite, with no barrier, in a third such run, and in no other. In those three its own O, and its N except on a nitride, are crowded as its other fragments are. No other solid has a surface of its own, so the model can miss the growth of an oxide that ends a real window. The cycles ended sooner only where they repeated exactly, or were very slow to integrate. Any others are marked as still changing if their deposit varied by over 5% plus 0.005 atoms a nm² in the last 30, unless they swing. A swing's mean can depend on the time steps. The metal and each calculated compound of the film's two elements can grow, with no barrier to nucleation or to mixing, though a bare metal atom reaches a compound only through its pure solid, and one atomic layer of the earlier film can react in each cycle, or in the whole of a reactant's run by itself. Many windows rest on that depth. Si or B that nothing takes up stays adsorbed, so its dose limits itself by assumption. Bare foreign adatoms that are under 1e-20 a site name no solid, unless the face also holds islands of them, or bare carbon chains.", "crowding": "A fragment's binding weakens as in DFT's layers of it, or of one with the same two or more atoms other than H, and steeply beyond the densest, which a small cell can make too sharp for a large ligand. Any other, and NH3, is raised by the layer's spreading pressure times its van der Waals footprint, and if it's volatile by at most its binding. Any attraction in DFT's layers is left out, unless single atoms gather into islands. A gas with a calculated vapour pressure counts as volatile above 1e-4 Pa, a sharp switch that can itself start or stop the growth. Only this cycle's own layers lend their curves, so another cycle on this face may crowd the same fragment differently. A molecule that may lie on top of the layer takes almost no room, so one that evaporates slowly can pile up past a layer. A metal complex's saddle is raised as its reactants are, and any other by the mean of its two sides. There are no hydrogen bonds between unlike species, so NH3 and H2O are hindered too much. In 5678 of our rev-vdW-DF2 calculations of a fragment or a saddle in a layer of another, made after this rule was chosen, the mean rise was 0.52 eV, and 0.80 eV by this rule, whose mean error was 0.50 eV (77% of the rises' mean size). 40% of those layers were of O, CO, Cl or F, and 75% on pure metals. A full layer can jam, since a step's products need their whole size in it, which can give a false lack of growth. Growth can be very sensitive to those sizes: making one residue 7% smaller cut one cycle's a hundredfold, and giving fragments that differ only in H their own sizes, in place of one, moved some onsets by over 200 K, in several functionals alike. The model also assumes that H crowds only H, that bare metal atoms crowd only each other, that a co-reactant's own O, N, halogen, Si, B, Al or Zn species crowd only each other (but for O beside a halide or oxide precursor), and that all the rest crowd each other. In DFT's layers those groups do crowd each other. The assumption stands in for a real layer's defects and for reactions on top of it, so the groups' amounts can add up to more than a real face holds. One further run has a single group. Where a layer was calculated in two cells, and its lone fragment binds more strongly in the wider one than in the narrower, that gain is left out, as is any smaller repulsion."}, "checks_against_measurements": ["This model missed our pass mark against published processes (70% of each outcome right, and temperatures within 50 K, better than guessing their median and 75% in order). So did an earlier version, whose cases guided its changes. It ran at its own doses, on flat faces, and is fitted to no case, but wasn't built blind to any. Growth counted, self-limited or not, at any temperature that the paper tried, unless one foreign solid stayed favoured. The figures are rev-vdW-DF2's. Its new cases are too few for a pass. Of 6 processes that grew the metal, it grew it in 3, but all of those are just old cases with one more dose. In 6 that grew an oxide or a nitride, it grew no metal, but nothing else either. For 7 precursors, its temperatures of decomposition were a mean 219 K from the published ones (42% of the absolute temperature; +162 K with its sign), or 120 K (23%; +40 K) if their carbon can become graphite, against 85 K for guessing their median. Many of the published ones are only upper bounds, and one is disputed. On the old cases, which are no test of the changes, it grew the metal in 19 of the 24 that did (RPBE in 4, and rev-vdW-DF2 in 2 if every adsorbate crowds every other), and wrongly in 3 of the 11 that didn't. It was off by 78 K (16%; +58 K) in 18 lowest reported temperatures of growth, against 47 K for guessing, and by 267 K (50%; +255 K) in 8 of decomposition, or 126 K (24%; +37 K) with graphite, against 86 K. Temperatures outside 50 to 650 °C count as those ends, and without graphite 9 of the 15 precursors didn't decompose below 650 °C. Most of the processes that grew the metal burn the ligands of Ru, Rh or Ir, and none confirms the model's growth from a chloride, or of a silicide or an aluminide.", "Against the tabulated enthalpies of 26 whole reactions of 12 precursors (halides, carbonyls and RuO₄), for each molecule of precursor, the mean absolute error was 1.57 eV (47% of the mean size) in rev-vdW-DF2, 1.59 (47%) in r²SCAN+rVV10, 1.94 (57%) in optB88-vdW and 1.76 (52%) in RPBE. Every one was too far uphill in every method, so the methods' spread doesn't show this error. VASP repeated three of them in all but RPBE, and was a further 0.05 to 0.36 eV uphill (2% to 13% of the error). In rev-vdW-DF2, 93 differences between them of over 0.3 eV (5.1 on average) were 15% off, and 95% had the right sign. So rev-vdW-DF2 missed our pass mark (0.5 eV and 15%). For 3 that burn two precursors' ligands, the mean absolute error was 5.53 eV (8.9% of the mean size) in rev-vdW-DF2, 4.46 (7.1%) in r²SCAN+rVV10, 5.67 (9.1%) in optB88-vdW and 4.88 (7.8%) in RPBE. So rev-vdW-DF2 missed our pass mark (the same).", "Against 15 barriers of small molecules on Ru, Rh, Ir and NiAl, derived from measurements (three are those of functionals that match molecular beams, one of them RPBE), the mean absolute error was 0.41 eV (46% of the mean size) in rev-vdW-DF2, 0.50 (55%) in r²SCAN+rVV10, 0.35 (39%) in optB88-vdW and 0.16 (18%) in RPBE. On average rev-vdW-DF2 put the 7 from the gas 0.56 eV (77%) too low, the 5 splittings on the surface 0.29 eV (31%) too low and the 3 recombinations 0.28 eV (22%) too high. In rev-vdW-DF2, 29 differences between them of over 0.2 eV (0.87 on average) were 58% off, and 86% had the right sign. So rev-vdW-DF2 missed our pass mark (0.2 eV and 25%, with differences under 50% off and 85% right in sign). RPBE met it. Trends between faces are barely tested. No measured case had a halogen, a precursor or a large ligand, or was on Mo or a silicide.", "Against 9 binding energies of H, O and small molecules on Ru, Rh and Ir, derived from measurements, the mean absolute error was 0.33 eV (29% of the mean size) in rev-vdW-DF2, 0.49 (43%) in r²SCAN+rVV10, 0.33 (29%) in optB88-vdW and 0.29 (25%) in RPBE. In rev-vdW-DF2, all of them were too strong. RPBE's error is mostly that of NH₃ and two alkanes, which it binds too weakly or not at all. In rev-vdW-DF2, 7 differences between them of over 0.2 eV (0.61 on average) were 25% off, and 100% had the right sign. So rev-vdW-DF2 missed our pass mark (0.2 eV and 25%, with differences under 50% off and 85% right in sign). Trends between faces are barely tested. No measured case had a halogen, a precursor or a large ligand, or was on Mo or a compound."], "this_network": {"fragments": 74, "steps": {"with a saddle": 109, "with an estimated top": 1}, "layers": 16}, "how_steps_are_given": "Each functional's list is the reaction energy and the barrier (electronic, in eV), and log10 of the rate constant per second at 200, 300 and 400 °C. All are for the bare face, and count from reactants that lie apart, so crowding changes them. A rate is the constant times each reactant's coverage, and a landing's is for one site at its dose's pressure. The bonds and the prefactor are rev-vdW-DF2's, and the prefactor goes with the electronic barrier at 300 °C. The lists of fastest steps rank only scissions, chosen transfers and desorption, and not additions or most other reverse steps, which may be faster.", "cycle": {"simulation": "rev-vdW-DF2's at 50 °C", "outcome": "self-limited growth, off the film's composition, with solid C favoured", "its last cycle's balance for each Ni atom, to two figures, without traces but with side reactions, which an endless supply of gas can make huge": "Ni(iPr-amd)2(g) + 2 SiH3CH3(g) → NiSi2(s) + 2 CH3CH(CH3)NC(CH3)NC(CH3)CH3(g) + 0.15 C2H4(g) + 3.3 H2(g) + 1.7 CH4(g)", "doubt": "For its gases to leave at 50 °C, the model's crowding has to weaken their binding: CH3CH(CH3)NC(CH3)NC(CH3)CH3's by at least 1.1 eV. On a real face they may stay, or react in another way.", "route": "One closed route along that cycle's net flows, for one unit of NiSi2. Others run beside it, so its net reaction needn't be the balance.", "net": {"reaction": "Ni(iPr-amd)2(g) + 2 SiH3CH3(g) → NiSi2(s) + 2 CH3CH(CH3)NC(CH3)NC(CH3)CH3(g) + 3 H2(g) + 2 CH4(g)", "electronic energy, and free energy at 200, 300 and 400 °C with each gas at 1 bar, in eV": {"rev-vdW-DF2": [-1.13, -4.0, -4.53, -5.06], "r²SCAN+rVV10": [-0.9, -3.77, -4.3, -4.83], "optB88-vdW": [-0.72, -3.59, -4.12, -4.65], "RPBE": [-1.52, -4.38, -4.91, -5.45]}, "agreement": "The functionals agree on the sign at 300 °C, where they differ by up to 0.79 eV, or 18% of its mean size.", "by_other_methods": {"about": "Enthalpy at 298 K, partly from measurement. The gases and the solid's free atoms are in each method, in Gaussians, with rev-vdW-DF2's vibrations. The atoms condense by their elements' measured enthalpies of sublimation (CRC Handbook, 2000), and a compound forms from its elements in rev-vdW-DF2. It has no spin–orbit coupling, whose lowering of a heavy atom would put deposition further downhill. No rate or simulation uses it. Against the tabulated enthalpies of 12 reductions of gaseous halides and oxides by H₂, the mean absolute error was 0.46 eV (20% of the mean size) in ωB97M-V, 0.55 (23%) in ωB97M(2) and 0.35 (15%) in CCSD(T). So ωB97M-V missed our pass mark (0.5 eV and 15%). On the 26 reactions by which the slabs' methods were checked, the mean absolute error was 0.72 eV (21% of the mean size) in ωB97M-V, 0.85 (25%) in ωB97M(2) and 0.32 (9.4%) in CCSD(T). On the 3 that burn ligands, the mean absolute error was 1.68 eV (2.7% of the mean size) in ωB97M-V, 1.68 (2.7%) in ωB97M(2) and 0.32 (2.1%) in CCSD(T) (on the 1 that gave a value). No scored case had Rh or Ir. The double hybrid ωB97M(2) can break down on Ni and Co complexes: it gives 4.0 eV for Ni(CO)4 → Ni + 4 CO, over twice CCSD(T)'s 1.9. No scored case had Co.", "enthalpy_at_25_°C_eV": {"ωB97M-V": -1.12, "ωB97M(2)": -0.91}}}, "doses": [{"dose": "Ni(iPr-amd)2", "sum": "Ni(iPr-amd)2(g) + 2 Si* → NiSi2(s) + 2 CH3CH(CH3)NC(CH3)NC(CH3)CH3(g) + H2(g)", "steps": [{"step": "Ni(iPr-amd)2(g) → Ni(iPr-amd)2*", "rev-vdW-DF2": [-3.2, 0.0, 3.6, 3.6, 3.6], "r²SCAN+rVV10": [-3.63, 0.0, 3.6, 3.6, 3.6], "optB88-vdW": [-3.41, 0.0, 3.6, 3.6, 3.6], "RPBE": [0.15, 0.15, -7.3, -6.9, -6.6]}, {"step": "Ni(iPr-amd)2* → Ni(iPr-amd)* + iPr-amd*", "note": "Its top is the highest of several saddles.", "rev-vdW-DF2": [-1.84, 7.5, 8.6, 9.4], "r²SCAN+rVV10": [-1.83, 5.0, 6.5, 7.6], "optB88-vdW": [-1.7, 7.5, 8.6, 9.3], "RPBE": [-1.78, 9.9, 10.5, 11.0], "bonds_at_the_saddle": "Ni–N 3.41 Å", "log10_prefactor": 13.8}, {"step": "Ni(iPr-amd)* → Ni(CH3CH(CH3)NC(CH3)NC(CH3)CH3)* + H*", "rev-vdW-DF2": [0.1, 0.62, 8.6, 9.6, 10.2], "r²SCAN+rVV10": [0.09, 0.62, 8.6, 9.5, 10.2], "optB88-vdW": [0.21, 0.74, 7.3, 8.5, 9.3], "RPBE": [-0.22, 0.25, 12.5, 12.8, 13.0], "bonds_at_the_saddle": "C–H 1.55 Å", "log10_prefactor": 15.0}, {"step": "Ni(CH3CH(CH3)NC(CH3)NC(CH3)CH3)* → Ni* + CH3CH(CH3)NC(CH3)NC(CH3)CH3*", "rev-vdW-DF2": [0.13, 0.27, 9.4, 10.0, 10.3], "r²SCAN+rVV10": [0.21, 0.33, 8.8, 9.4, 9.8], "optB88-vdW": [0.09, 0.23, 9.8, 10.3, 10.6], "RPBE": [0.13, 0.35, 8.5, 9.2, 9.7], "bonds_at_the_saddle": "Ni–N 2.71 Å", "log10_prefactor": 12.3}, {"step": "iPr-amd* → CH3CH(CH3)NC(CH3)NC(CH3)CH3* + H*", "rev-vdW-DF2": [0.19, 0.95, 4.9, 6.4, 7.4], "r²SCAN+rVV10": [0.11, 6.1, 7.4, 8.3], "optB88-vdW": [0.34, 1.12, 3.0, 4.9, 6.1], "RPBE": [0.17, 0.93, 5.0, 6.5, 7.5], "bonds_at_the_saddle": "C–H 1.49 Å", "log10_prefactor": 14.7}, {"step": "CH3CH(CH3)NC(CH3)NC(CH3)CH3* → CH3CH(CH3)NC(CH3)NC(CH3)CH3(g)", "times": "2", "rev-vdW-DF2": [2.45, 2.45, -5.5, -1.1, 2.0], "r²SCAN+rVV10": [2.8, 2.8, -9.2, -4.1, -0.6], "optB88-vdW": [2.47, 2.47, -5.7, -1.2, 1.9], "RPBE": [0.6, 0.6, 13.0, 13.1, 13.1], "log10_prefactor": 20.5}, {"step": "2 H* → H2*", "rev-vdW-DF2": [-0.04, 0.4, 9.3, 10.1, 10.7], "r²SCAN+rVV10": [-0.05, 9.7, 10.4, 10.9], "optB88-vdW": [-0.09, 0.4, 9.4, 10.2, 10.7], "RPBE": [-0.01, 0.47, 8.7, 9.6, 10.2], "bonds_at_the_saddle": "H–H 1.59 Å", "log10_prefactor": 13.7}, {"step": "H2* → H2(g)", "rev-vdW-DF2": [0.58, 0.58, 9.0, 9.9, 10.6], "r²SCAN+rVV10": [0.73, 0.73, 7.4, 8.6, 9.5], "optB88-vdW": [0.52, 0.52, 9.7, 10.5, 11.1], "RPBE": [11.2, 11.7, 12.1], "log10_prefactor": 15.0}, {"step": "Ni* → Ni(s)", "reaction_energy_eV": {"rev-vdW-DF2": -0.06, "r²SCAN+rVV10": -0.2, "optB88-vdW": -0.02, "RPBE": 0.08}}, {"step": "1/2 Ni(s) + Si* → 1/2 NiSi2(s)", "times": "2", "reaction_energy_eV": {"rev-vdW-DF2": -0.05, "r²SCAN+rVV10": -0.16, "optB88-vdW": -0.03, "RPBE": 0.04}}]}, {"dose": "SiH3CH3", "sum": "2 SiH3CH3(g) → 2 H2(g) + 2 CH4(g) + 2 Si*", "steps": [{"step": "SiH3CH3(g) → SiH3CH3*", "times": "2", "rev-vdW-DF2": [-1.8, 0.0, 5.1, 5.0, 5.0], "r²SCAN+rVV10": [-2.1, 0.0, 5.1, 5.0, 5.0], "optB88-vdW": [-1.67, 0.0, 5.1, 5.0, 5.0], "RPBE": [-1.05, 0.0, 5.1, 5.0, 5.0]}, {"step": "SiH3CH3* → SiH2CH3* + H*", "times": "2", "rev-vdW-DF2": [-0.46, 0.19, 11.5, 11.9, 12.1], "r²SCAN+rVV10": [-0.55, 0.22, 11.2, 11.6, 11.8], "optB88-vdW": [-0.32, 0.21, 11.3, 11.6, 11.9], "RPBE": [-0.39, 0.17, 11.7, 12.0, 12.2], "bonds_at_the_saddle": "Si–H 2.19 Å", "log10_prefactor": 13.5}, {"step": "SiH2CH3* → SiHCH3* + H*", "times": "2", "rev-vdW-DF2": [9.8, 10.5, 11.0], "r²SCAN+rVV10": [0.42, 0.42, 9.3, 10.1, 10.6], "optB88-vdW": [0.39, 0.39, 9.5, 10.3, 10.7], "RPBE": [0.34, 0.34, 10.1, 10.7, 11.1], "bonds_at_the_saddle": "Si–H 2.38 Å", "log10_prefactor": 13.7}, {"step": "SiHCH3* → SiCH3* + H*", "times": "2", "rev-vdW-DF2": [0.05, 0.3, 10.7, 11.2, 11.6], "r²SCAN+rVV10": [0.06, 0.33, 10.3, 10.9, 11.3], "optB88-vdW": [0.08, 0.33, 10.4, 10.9, 11.3], "RPBE": [-0.04, 0.27, 11.0, 11.5, 11.8], "bonds_at_the_saddle": "Si–H 2.33 Å", "log10_prefactor": 13.8}, {"step": "SiCH3* → CH3* + Si*", "times": "2", "rev-vdW-DF2": [0.39, 0.92, 3.4, 5.0, 6.2], "r²SCAN+rVV10": [0.52, 1.13, 1.1, 3.2, 4.6], "optB88-vdW": [0.4, 0.92, 3.4, 5.1, 6.2], "RPBE": [0.49, 0.94, 3.1, 4.9, 6.0], "bonds_at_the_saddle": "C–Si 2.45 Å", "log10_prefactor": 13.1}, {"step": "CH3* + H* → CH4*", "times": "2", "rev-vdW-DF2": [-0.26, 0.57, 8.0, 9.1, 9.9], "r²SCAN+rVV10": [-0.22, 0.65, 7.1, 8.4, 9.3], "optB88-vdW": [-0.35, 0.56, 8.1, 9.2, 9.9], "RPBE": [-0.47, 0.45, 9.3, 10.2, 10.8], "bonds_at_the_saddle": "C–H 1.71 Å", "log10_prefactor": 14.1}, {"step": "CH4* → CH4(g)", "times": "2", "rev-vdW-DF2": [0.25, 0.25, 11.2, 11.5, 11.7], "r²SCAN+rVV10": [0.36, 0.36, 10.1, 10.6, 10.9], "optB88-vdW": [0.26, 0.26, 11.2, 11.5, 11.7], "RPBE": [-0.08, 0.0, 13.0, 13.1, 13.1], "log10_prefactor": 13.8}, {"step": "2 H* → H2*", "times": "2", "values": "as above"}, {"step": "H2* → H2(g)", "times": "2", "values": "as above"}]}]}, "competing_reactions": {"fastest_steps_of_each_reactant_and_ligand": {"Ni(iPr-amd)2*": [{"step": "Ni(iPr-amd)2* → Ni(iPr-amd)* + iPr-amd*", "values": "as above"}, {"step": "Ni(iPr-amd)2* → Ni(CH3CH(CH3)NC(CH3)NC(CH3)CH3)(iPr-amd)* + H*", "rev-vdW-DF2": [-0.75, 0.9, 4.4, 5.8, 6.9], "r²SCAN+rVV10": [-0.74, 0.92, 4.2, 5.7, 6.7], "optB88-vdW": [-0.54, 0.97, 3.7, 5.2, 6.3], "RPBE": [-0.34, 1.11, 2.2, 4.0, 5.3], "bonds_at_the_saddle": "C–H 1.70 Å", "log10_prefactor": 13.7}, {"step": "Ni(iPr-amd)2* + H* → Ni(iPr-amd)* + HiPr-amd*", "note": "Its top isn't a converged saddle, but is held where a learned potential's was.", "rev-vdW-DF2": [-1.86, 0.6, 2.9, 4.6], "r²SCAN+rVV10": [-1.86, 1.45, -0.6, 1.9, 3.7], "optB88-vdW": [-1.7, 1.45, -0.6, 1.9, 3.7], "RPBE": [-1.98, 1.58, -2.0, 0.7, 2.7], "log10_prefactor": 14.6}, {"step": "Ni(iPr-amd)2* → Ni(iPr-amd)2(g)", "rev-vdW-DF2": [3.2, 3.2, -11.6, -5.8, -1.7], "r²SCAN+rVV10": [3.63, 3.63, -16.3, -9.6, -5.0], "optB88-vdW": [3.41, 3.41, -13.9, -7.7, -3.3], "RPBE": [-0.15, 0.0, 13.0, 13.1, 13.1], "log10_prefactor": 22.3}], "SiH3CH3*": [{"step": "SiH3CH3* → SiH2CH3* + H*", "values": "as above"}, {"step": "SiH3CH3* → SiH3* + CH3*", "rev-vdW-DF2": [-0.04, 0.93, 3.2, 4.8, 6.0], "r²SCAN+rVV10": [-0.16, 0.93, 3.1, 4.8, 6.0], "optB88-vdW": [0.1, 0.99, 2.5, 4.3, 5.5], "RPBE": [0.16, 1.12, 1.2, 3.2, 4.6], "bonds_at_the_saddle": "C–Si 3.36 Å", "log10_prefactor": 13.0}, {"step": "SiH3CH3* → SiH3CH3(g)", "rev-vdW-DF2": [1.8, 1.8, -2.4, 0.9, 3.1], "r²SCAN+rVV10": [2.1, 2.1, -5.6, -1.8, 0.9], "optB88-vdW": [1.67, 1.67, -1.0, 2.0, 4.1], "RPBE": [1.05, 1.05, 5.6, 7.5, 8.7], "log10_prefactor": 16.7}], "iPr-amd*": [{"step": "iPr-amd* → CH3CH(CH3)NC(CH3)NC(CH3)CH3* + H*", "values": "as above"}]}, "the_precursor_alone": {"about": "One dose and purge of the precursor on the clean face at 400 °C, in rev-vdW-DF2's simulation.", "gases_given_off_less_taken_up_per_nm2": {"CH3CH(CH3)NC(CH3)NC(CH3)CH3(g)": 1300, "H2(g)": 760, "Ni(iPr-amd)2(g)": -680, "C2H2(g)": 51, "HCN(g)": 37, "CH2CNH(g)": 0.39, "CH3C(CH2)NC(CH3)NC(CH3)CH3(g)": 0.051}, "left_on_each_nm2": {"C2*": 4.9, "Ni*": 3.9}, "one_of_its_routes": "Ni(iPr-amd)2(g) → Ni(s) + 2 CH3CH(CH3)NC(CH3)NC(CH3)CH3(g) + H2(g)", "steps": [{"step": "Ni(iPr-amd)2(g) → Ni(iPr-amd)2*", "values": "as above"}, {"step": "Ni(iPr-amd)2* → Ni(iPr-amd)* + iPr-amd*", "values": "as above"}, {"step": "Ni(iPr-amd)* → Ni(CH3CH(CH3)NC(CH3)NC(CH3)CH3)* + H*", "times": "2", "values": "as above"}, {"step": "Ni(CH3CH(CH3)NC(CH3)NC(CH3)CH3)* → Ni* + CH3CH(CH3)NC(CH3)NC(CH3)CH3*", "times": "2", "values": "as above"}, {"step": "Ni* + iPr-amd* → Ni(iPr-amd)*", "rev-vdW-DF2": [-0.05, 0.47, 7.7, 8.5, 9.2], "r²SCAN+rVV10": [-0.2, 0.39, 8.6, 9.3, 9.8], "optB88-vdW": [0.04, 0.56, 6.8, 7.8, 8.5], "RPBE": [0.25, 0.45, 8.0, 8.8, 9.4], "bonds_at_the_saddle": "Ni–N 2.84 Å", "log10_prefactor": 12.7}, {"step": "CH3CH(CH3)NC(CH3)NC(CH3)CH3* → CH3CH(CH3)NC(CH3)NC(CH3)CH3(g)", "times": "2", "values": "as above"}, {"step": "2 H* → H2*", "values": "as above"}, {"step": "H2* → H2(g)", "values": "as above"}, {"step": "Ni* → Ni(s)", "values": "as above"}]}, "by_thermodynamics": {"about": "Each reactant's most favourable overall reaction by itself or with the film, whatever its rate, among the calculated solids and this network's gases, by rev-vdW-DF2's free energy at 300 °C.", "Ni(iPr-amd)2": {"reaction": "15 Ni2Si(s) + Ni(iPr-amd)2(g) → Ni31Si12(s) + Si3N4(s) + 15/2 C(s) + 17/2 CH4(g)", "electronic energy, and free energy at 200, 300 and 400 °C with each gas at 1 bar, in eV": {"rev-vdW-DF2": [-9.05, -14.15, -15.05, -15.93], "r²SCAN+rVV10": [-9.67, -14.78, -15.68, -16.55], "optB88-vdW": [-9.97, -15.07, -15.97, -16.85], "RPBE": [-8.46, -13.56, -14.46, -15.34]}, "agreement": "The functionals agree on the sign at 300 °C, where they differ by up to 1.51 eV, or 10% of its mean size."}, "SiH3CH3": {"reaction": "SiH3CH3(g) → SiC(s) + 3 H2(g)", "electronic energy, and free energy at 200, 300 and 400 °C with each gas at 1 bar, in eV": {"rev-vdW-DF2": [-0.01, -1.2, -1.38, -1.57], "r²SCAN+rVV10": [0.08, -1.11, -1.29, -1.48], "optB88-vdW": [0.03, -1.17, -1.35, -1.53], "RPBE": [0.6, -0.77, -0.96]}}}, "decomposition_in_the_gas": {"method": "Single points in Gaussian bases in our DFT code, on PBE0-D3(BJ) structures, for the single steps that a search with the learned potential OrbMol-v2 found likeliest. Saddles have transition-state theory's rates, and bonds that break without one a ceiling, from rejoining at every collision. The rates are for 10 Pa of the vapour in 100 Pa of N2, and are forward ones alone, so less is lost where the products rejoin. Surfaces, chains and routes of several steps aren't counted, and can be far faster. Against 5 measured rates of silanes' and aluminium alkyls' eliminations at high pressure, the rates were off by a mean factor of 18.1 in ωB97M-V, 19.8 in PBE0-D3(BJ) and 86.0 in r²SCAN-D4. As free-energy barriers, in ωB97M-V, 8 differences between them of over 0.2 eV (0.68 on average) were 29% off, and 100% had the right sign. So ωB97M-V missed our pass mark (tenfold, with differences under 50% off and 85% right in sign). No transition metal's rate was checked, nor the slowing at low pressure. These rates aren't in the simulation.", "Ni(iPr-amd)2": {"no_result": "It isn't given here."}, "SiH3CH3": {"fastest_at_400_°C": "SiH3CH3 → SiHCH3 + H2", "doubts": ["This molecule is one of the check's. At 915 °C and high pressure, ωB97M-V's rate for single molecules is 1.8 times too slow."], "log10 of the calculated channels' forward rate per second at 200, 300 and 400 °C": {"ωB97M-V": [-14.1, -9.2, -5.7], "PBE0-D3(BJ)": [-12.9, -8.2, -4.9], "r²SCAN-D4": [-12.6, -7.9, -4.7], "ωB97M(2)": [-15.1, -10.0, -6.4], "CCSD(T)": [-14.6, -9.5, -6.0]}}}}, "simulated_growth": {"about": "Simulated every 25 °C. Growth is the metal's atoms a nm² in the last cycle, and counts from 0.15. It's unlimited, as in chemical vapour deposition, if it's over 30 or if a dose of the precursor by itself still deposits over a quarter as much after 200 to 1,900 s of it, on the shared steps, which lack any traps or routes that this cycle's add. That deposit may then still be changing, by tenfold or more. What one reactant deposits otherwise is named at about that share, and etching is a net loss of the metal. Such rates assume an endless supply of gas. Self-limited growth needn't be saturated, since the cycle may clear the residues that stop a reactant by itself. A window is where growth is self-limited, the metal's share of the deposit is within 9 at.% of the film's, the precursor doesn't go on depositing with its residues, and no foreign solid is named. One is named only if it's favoured at the end of every dose (in unlimited growth, of the precursor's), among the elements and the incomplete set of compounds, nearly all binary, that were calculated. The face also has to hold over one atom a nm² of each of its foreign elements, even if only in whole ligands, so a solid may be favoured within a window too. Of several, the one that gains most for each of its atoms is named, though another may be more stable. Wherever growth passed those tests as self-limited, up to five cycles were also run with the precursor's dose 100 times as long, and likewise with that of any co-reactant with Al or Zn. The precursor's part of a deposit is its metal, and that co-reactant's is all the rest. Unless that part was then under 4.5 atoms a nm², or under 7.5 times the usual growth, whole runs followed with the dose 10 and 100 times as long, and one that swings gives its mean. A rise from one length to the next is steep if each usual dose's length adds over 0.15 atoms a nm², and over a quarter of the usual growth. Growth doesn't count as self-limited where that part passes 45 atoms a nm² (80 for the precursor on a metal, with a co-reactant of Si or B, or with one of Al or Zn where the precursor alone deposits under 0.15) with or after a steep rise, even if it then levels off. Where the hundredfold dose gave under 45, but over 13.5 and over 22.5 times the usual growth, a dose 1,000 times as long was run too, which counts only if its own rise is steep. All those runs start from the clean face, which a longer dose can poison sooner, so a rise can be missed. The amounts are given up to 400 °C, and not for the further runs. All four functionals put every checked deposition from a halide, a carbonyl or RuO4 too far uphill, by about half of its enthalpy's mean size, so a lack of growth, or etching, may be false even where they agree.", "doubt": "Any metal from the precursor by itself grows at this compound face's rates, though it would soon cover the face, so such growth may be false. The precursor's carbon has no sink in the model's main runs, so any that stays shuts the face, and limits the growth by assumption. A lack of deposition by the precursor alone, or a window's upper end, is therefore no sign that it's stable. In the other limit, if its carbon can also become graphite with no barrier, which may be too easy, the precursor alone first goes on depositing at 200 °C in rev-vdW-DF2. Only bare C atoms and chains become graphite, so any other fragments can jam the face, and delay that by over 100 K. In rev-vdW-DF2 at 275 to 300 °C a dose converts or removes nearly all of the main solid in the one layer within reach, so with a deeper reach it might go on. Near or below the simulated amounts of Si*, DFT's layers rebuild the face or react, so their saturation is unsure, and a real face may go on reacting.", "rev-vdW-DF2": {"outcomes": {"50 °C": "self-limited growth, off the film's composition, with solid C favoured", "75 to 175 °C": "no growth of Ni2Si, with solid C favoured", "200 °C": "no growth of Ni2Si, with solid C favoured; the precursor by itself deposits more if its residues can form Ni3C (which is unstable to its elements at 300 °C, and so stands for an impure film)", "225 °C": "unlimited growth, off the film's composition, with solid C favoured; the precursor by itself deposits more if its residues can form Ni3C (which is unstable to its elements at 300 °C, and so stands for an impure film)", "250 °C": "unlimited growth, off the film's composition, with solid C favoured", "275 to 300 °C": "unlimited growth, off the film's composition, with solid C favoured; a dose converts or removes nearly all of the main solid within reach, so the amounts may depend on that assumed depth", "325 to 375 °C": "unlimited growth, off the film's composition, with solid C favoured", "400 to 650 °C": "unlimited growth, off the film's composition, with solid C favoured; the precursor by itself deposits more if its residues can form Ni3C (which is unstable to its elements at 300 °C, and so stands for an impure film)"}, "°C": [100, 150, 200, 250, 300, 350, 400], "Ni in a cycle": [0, 0, 0, 10, 110, 220, 700], "Si in a cycle": [0, 0, 0, 21, 210, 440, 1400], "Ni from the precursor alone, with no sink for its carbon": [0.029, 0.029, 0.65, 10, 73, 220, 700], "the same if its residues can form solids": [0.029, 0.031, 0.86, 12, 66, 240, 880], "Ni from the precursor alone, if its residues can form solids, and its carbon graphite, with no barrier": [0.029, 0.032, 0.86, 12, 47, 230, 900], "still_changing_in_the_last_cycle": "50 and 225 to 275 °C", "C left in broken ligands by its first dose": [16, 15, 16, 15, 14, 9.9, 9.8]}, "r²SCAN+rVV10": {"outcomes": {"50 to 225 °C": "no growth of Ni2Si, with solid C favoured", "250 °C": "unlimited growth, off the film's composition, with solid C favoured", "275 to 650 °C": "unlimited growth, off the film's composition, with solid C favoured; the precursor by itself deposits more if its residues can form Ni3C (which is unstable to its elements at 300 °C, and so stands for an impure film)"}, "°C": [100, 150, 200, 250, 300, 350, 400], "Ni in a cycle": [0, 0, 0, 0.17, 2.4, 5.8, 17], "Si in a cycle": [0, 0, 0, 0.33, 4.7, 12, 35], "Ni from the precursor alone, with no sink for its carbon": [0, 0, 0, 0.086, 1.2, 5.8, 17], "the same if its residues can form solids": [0, 0, 0, 0.14, 1.5, 8.4, 22], "Ni from the precursor alone, if its residues can form solids, and its carbon graphite, with no barrier": [0, 0, 0, 0.13, 1.4, 7.8, 40], "still_changing_in_the_last_cycle": "75 and 225 °C", "C left in broken ligands by its first dose": [16, 16, 15, 15, 15, 12, 13], "at_225_°C_where_the_cycles_give_no_growth": {"left_on_each_nm2": {"Si*": 16, "CH2C(CH)NC(CH3)NC(CH2)CH2*": 1.7, "C2*": 0.65}, "most_limiting_step": "Ni(iPr-amd)2* → Ni(iPr-amd)* + iPr-amd*, in the dose and purge of Ni(iPr-amd)2. Its barrier on the bare face is 0.83 eV. Made ten times faster both ways, it raises the growth a few cycles later from 0.021 to 0.19, the most of 19 tried that pile up no residue. Over the last 20 of 200 more cycles the mean growth is 0.095 with that haste, and 0.0079 without."}}, "optB88-vdW": {"outcomes": {"50 °C": "unlimited growth, with solid C favoured", "75 to 100 °C": "no growth of Ni2Si, with solid C favoured", "125 to 150 °C": "unlimited growth, off the film's composition, with solid C favoured", "175 °C": "growth, off the film's composition, with solid C favoured; a dose converts or removes nearly all of the main solid within reach, so the amounts may depend on that assumed depth; the deposit rises steeply with a longer dose of Ni(iPr-amd)2, to several layers", "200 to 300 °C": "unlimited growth, off the film's composition, with solid C favoured; a dose converts or removes nearly all of the main solid within reach, so the amounts may depend on that assumed depth", "325 to 650 °C": "unlimited growth, off the film's composition, with solid C favoured"}, "°C": [100, 150, 200, 250, 300, 350, 400], "Ni in a cycle": [0.075, 1.1, 65, 56, 240, 500, 2000], "Si in a cycle": [0.15, 2.1, 130, 110, 470, 1000, 4100], "Ni from the precursor alone, with no sink for its carbon": [12, 4.7, 3.7, 28, 180, 510, 2000], "Ni from the precursor alone, if its residues can form solids, and its carbon graphite, with no barrier": [12, 4.7, 3.7, 28, 190, 500, 2100], "atoms a nm² in a cycle with longer doses of Ni(iPr-amd)2": {"175 °C": {"times as long": [1, 10, 100], "Ni": [24, 110, 440], "Si": [48, 230, 890]}}, "still_changing_in_the_last_cycle": "175 to 250 °C", "C left in broken ligands by its first dose": [18, 18, 18, 18, 18, 8.5, 7.9]}, "RPBE": {"outcomes": {"50 to 225 °C": "no growth of Ni2Si", "250 to 650 °C": "no growth of Ni2Si, with solid C favoured"}, "°C": [100, 150, 200, 250, 300, 350, 400], "Ni in a cycle": [0, 0, 0, 0, 0, 0, 0], "Si in a cycle": [0, 0, 0, 0, 0, 0, 0], "Ni from the precursor alone, with no sink for its carbon": [0, 0, 0, 0, 0, 0, 0], "Ni from the precursor alone, if its residues can form solids, and its carbon graphite, with no barrier": [0, 0, 0, 0, 0, 0, 0], "C left in broken ligands by its first dose": [0, 0, 0, 0, 0, 0, 0], "at_400_°C_where_the_cycles_give_no_growth": {"left_on_each_nm2": {"Si*": 16, "C2*": 2.0}, "most_limiting_step": "Ni(iPr-amd)2* → Ni(iPr-amd)* + iPr-amd*, in the dose and purge of Ni(iPr-amd)2. Its barrier on the bare face is 0.37 eV. Made ten times faster both ways, it raises the growth a few cycles later from 2.2e-08 to 2.1e-07, the most of 19 tried that pile up no residue. Over the last 20 of 200 more cycles the mean growth is 2.1e-07 with that haste, and 2.2e-08 without."}}, "rev-vdW-DF2, if every adsorbate crowds every other": {"50 °C": "unlimited growth, off the film's composition, with solid C favoured", "75 to 125 °C": "unlimited growth, off the film's composition", "150 to 200 °C": "unlimited growth, off the film's composition, with solid C favoured", "225 to 600 °C": "no growth of Ni2Si", "625 to 650 °C": "no growth of Ni2Si; the precursor by itself deposits more if its residues can form Ni3C (which is unstable to its elements at 300 °C, and so stands for an impure film)"}}, "one_simulated_cycle": {"about": "Cycle 100 of rev-vdW-DF2's simulation at 50 °C, on each nm². Only the largest amounts are given.", "doses": [{"dose": "Ni(iPr-amd)2", "gases_given_off_less_taken_up": {"Ni(iPr-amd)2(g)": -0.29, "H2(g)": 0.28}, "left_after_its_purge": {"Si*": 15, "CH2C(CH2)NC(CH3)NC(CH2)CH2*": 1.9, "SiCH3*": 0.087}, "change_in_solids": {"NiSi2(s)": 0.29}}, {"dose": "SiH3CH3", "gases_given_off_less_taken_up": {"H2(g)": 0.68, "CH4(g)": 0.5, "C2H4(g)": 0.043}, "left_after_its_purge": {"Si*": 15, "CH2C(CH2)NC(CH3)NC(CH2)CH2*": 1.9, "SiCH3*": 0.076}, "change_in_solids": {}}]}, "simulated_window_up_to_400_°C": {"rev-vdW-DF2": "none", "r²SCAN+rVV10": "none", "optB88-vdW": "none", "RPBE": "none", "agreement": "No functional has one.", "rev-vdW-DF2, if every adsorbate crowds every other": "none", "self-limited growth, without the window's other conditions": {"rev-vdW-DF2": "50 °C", "r²SCAN+rVV10": "none", "optB88-vdW": "none", "RPBE": "none"}}}